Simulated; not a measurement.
{"material": "YZn₁₂ on 4H-SiC(000-1)", "family": "contacts to silicon carbide", "design": {"semiconductor": "4H-SiC", "face": "(000-1)", "contact": "YZn12"}, "name": "YZn₁₂ on 4H-SiC(000-1)", "semiconductor": "4H-SiC", "semiconductor_face": "(000-1)", "contact": "YZn12", "contact_structure": "relaxed from COD 1527707", "contact_space_group": "I4/mmm", "spin": "none, so any magnetic order is left out", "terminating_element": null, "segregated_element": null, "method": "Periodic cells of alternating semiconductor and contact, each with two interfaces and its own orientation of the contact, which takes the strain. The learned potential PET-MAD chose each cell's endings and arrangement. Our DFT code then relaxed all but the semiconductor's middle in r²SCAN (PAW, 480 eV). A barrier joins r²SCAN's Fermi level to the bulk's HSE06 band edges through the electrostatic potential in that middle, with spin–orbit coupling in the valence edge. It is the named face's, and the interface energy is the mean of that face's and the opposite one's. The interface energy is against the bulk semiconductor and the strained contact, whose strain energy is the learned potential's, at the chemical potentials given, which are in the middle of any range that is left free, and against the pure element for any added atoms. That with no reservoir has each cell at the potentials that favour it least, of those that the two crystals allow. A relaxation has settled once its forces are under 0.12 eV/Å and the next step promises under 0.03 eV, or once they are under 0.35 eV/Å and two steps have gained under 0.03 eV.", "check_against_measurements": {"summary": "This method failed its comparison with measurements on such contacts. Against 8 published barriers of cleanly laid or reacted contacts on bare 6H-SiC, it was 0.39 eV off (root mean square), and 0.18 eV too high on average. Seven more, on oxygen-covered 3C-SiC, were 0.71 eV too low. Over all 15, the difference between two contacts was 0.51 eV off, which is worse than the 0.41 eV of predicting none, and had the right sign in only 12 of 23 pairs that differ by 0.2 eV or more. Most compounds, and interface energies, are unchecked. The calculated gaps are 0.11 to 0.14 eV under the measured ones in Hara's thesis (Kyoto University). So these values are this method's, and aren't known to be a real contact's.", "properties": {}}, "notes": ["on this polar face the barrier is rough, as the potential's slope in the semiconductor's middle is followed in a straight line to the face", "every interface is clean and at 0 K; the search lets the outer 3 to 4 Å of each crystal mix, which for a reactive metal can take up most or all of the contact, as that may be only 11 Å thick", "the search is short and can miss the lowest arrangement, and the barriers have no image lowering or band bending", "the k-mesh is shifted to leave out the zone's centre, so states at a band's very edge aren't sampled; a negative barrier means that the Fermi level lies in the band, and its size is rough", "VASP supplied the band edges' small steps from the k-mesh to the true extrema, and the spin–orbit shift", "the search could add or remove outer atoms, so the element that meets the contact needn't be the one that usually ends this face"], "caution": "Some of these results are doubtful; see the notes after them.", "electron_barrier_eV": 2.52, "hole_barrier_eV": 0.61, "hse06_band_gap_eV": 3.14, "interface_energy_J_per_m2": 1.89, "interface_energy_with_no_reservoir_J_per_m2": 2.1, "values_are": "means over the cells", "cells_without_a_result": 0, "barrier_standard_error_eV": 0.23, "barrier_standard_error_is": "from these cells' scatter", "chemical_potentials_against_the_elements_eV": {"Si": -0.36, "C": -0.36, "Y": -1.42, "Zn": -0.12}, "cells": [{"contact_face": "(110)", "contact_strains_percent": [3.7, -0.5], "area_angstrom2": 65.5, "formula": "C72Si72Y6Zn54", "electron_barrier_eV": 2.56, "hole_barrier_eV": 0.57, "interface_energy_J_per_m2": 1.87, "rough_electron_barrier_at_the_opposite_face_eV": 1.36, "k_mesh": [6, 2, 1], "largest_force_eV_per_angstrom": 0.083, "relaxation_settled": true, "thickest_mixed_layer_angstrom": 0.0, "contact_atoms": 60, "contact_atoms_over_3.6_angstrom_from_the_semiconductors": 46, "structure_from_the_learned_potential": {"lattice_angstrom": [[4.614, 2.664, 0.0], [-6.152, 10.655, 0.0], [1.429, -4.513, 37.61]], "species": ["Zn", "Zn", "Zn", "Zn", "Zn", "Zn", "Zn", "Zn", "Zn", "Zn", "Zn", "Zn", "Y", "Y", "Zn", "Zn", "Zn", "Zn", "Zn", "Zn", "Si", "Si", "Si", "Si", "Si", "Si", "Si", "Si", "C", "C", "C", "C", "C", "C", "C", "C", "Si", "Si", "Si", "Si", "Si", "Si", "Si", "Si", "C", "C", "C", "C", "C", "C", "C", "C", "Si", "Si", "Si", "Si", "Si", "Si", "Si", "Si", "C", "C", "C", "C", "C", "C", "C", "C", "Si", "Si", "Si", "Si", "Si", "Si", "Si", "Si", "C", "C", "C", "C", "C", "C", "C", "C", "Si", "Si", "Si", "Si", "Si", "Si", "Si", "Si", "C", "C", "C", "C", "C", "C", "C", "C", "Si", "Si", "Si", "Si", "Si", "Si", "Si", "Si", "C", "C", "C", "C", "C", "C", "C", "C", "Si", "Si", "Si", "Si", "Si", "Si", "Si", "Si", "C", "C", "C", "C", "C", "C", "C", "C", "Si", "Si", "Si", "Si", "Si", "Si", "Si", "Si", "C", "C", "C", "C", "C", "C", "C", "C", "Si", "Si", "Si", "Si", "Si", "Si", "Si", "Si", "C", "C", "C", "C", "C", "C", "C", "C", "Y", "Y", "Zn", "Zn", "Zn", "Zn", "Zn", "Zn", "Zn", "Zn", "Zn", "Zn", "Zn", "Zn", "Zn", "Zn", "Zn", "Zn", "Zn", "Zn", "Zn", "Zn", "Zn", "Zn", "Zn", "Zn", "Zn", "Zn", "Y", "Y", "Zn", "Zn", "Zn", "Zn", "Zn", "Zn", "Zn", "Zn", "Zn", "Zn"], "cartesian_positions_angstrom": [[-3.289, 6.102, -16.092], [2.096, 2.1, -16.093], [-0.967, 7.381, -16.072], [-0.251, 0.812, -16.073], [-1.169, 4.757, -15.138], [1.995, 4.612, -15.138], [-1.814, 11.569, -15.123], [-3.193, 8.64, -15.118], [-4.518, 10.797, -14.525], [-0.602, 9.347, -14.524], [0.874, 6.954, -14.323], [0.305, 2.613, -14.322], [-2.027, 6.663, -13.004], [3.214, 2.911, -13.003], [-1.736, 3.297, -12.934], [0.443, 4.847, -12.939], [-2.56, 10.226, -12.903], [-4.736, 8.663, -12.897], [1.305, 0.909, -12.228], [-0.099, 8.668, -12.228], [3.056, 5.35, -10.499], [0.008, 5.304, -10.5], [1.531, 2.621, -10.395], [1.494, 8.01, -10.395], [-4.592, 8.021, -10.385], [-3.041, 10.663, -10.385], [-1.526, 8.034, -10.335], [-6.109, 10.648, -10.335], [3.073, 3.558, -9.838], [-1.537, 6.213, -9.837], [-0.01, 3.535, -9.818], [1.516, 6.219, -9.818], [-1.517, 11.545, -9.734], [-3.065, 8.9, -9.734], [-0.002, 8.92, -9.682], [-4.582, 11.526, -9.681], [-0.007, 3.549, -7.914], [1.53, 6.216, -7.913], [-1.538, 6.216, -7.9], [3.074, 3.558, -7.9], [-1.532, 11.544, -7.843], [-3.074, 8.888, -7.843], [-0.0, 8.894, -7.823], [-4.603, 11.539, -7.823], [1.532, 4.44, -7.29], [-1.542, 4.44, -7.29], [-0.007, 1.78, -7.268], [-0.002, 7.099, -7.268], [-3.062, 7.107, -7.246], [3.083, 1.792, -7.246], [-1.542, 9.775, -7.223], [-4.611, 9.764, -7.223], [-3.074, 12.442, -5.347], [-0.006, 1.782, -5.36], [-1.539, 9.77, -5.335], [-4.614, 9.767, -5.335], [0.001, 7.097, -5.36], [-3.068, 7.102, -5.346], [1.536, 4.442, -5.373], [-1.538, 4.44, -5.373], [-1.541, 11.546, -4.715], [1.536, 0.894, -4.725], [0.003, 8.876, -4.725], [-3.076, 8.878, -4.715], [1.541, 6.215, -4.735], [-1.535, 6.211, -4.727], [3.073, 3.559, -4.727], [-0.0, 3.556, -4.735], [-1.538, 11.543, -2.832], [1.538, 0.888, -2.832], [0.0, 8.879, -2.832], [-3.076, 8.879, -2.832], [1.538, 6.215, -2.832], [-1.538, 6.215, -2.832], [3.076, 3.552, -2.832], [0.0, 3.552, -2.832], [0.0, 10.655, -2.209], [-3.076, 10.655, -2.209], [-3.076, 5.327, -2.209], [-1.538, 7.991, -2.209], [-1.538, 2.664, -2.209], [0.0, 5.327, -2.209], [0.0, 0.0, -2.209], [1.538, 2.664, -2.209], [0.0, 10.655, -0.315], [-3.076, 10.655, -0.315], [-3.076, 5.327, -0.315], [-1.538, 7.991, -0.315], [-1.538, 2.664, -0.315], [0.0, 5.327, -0.315], [0.0, 0.0, -0.315], [1.538, 2.664, -0.315], [-1.538, 11.543, 0.315], [1.538, 0.888, 0.315], [0.0, 8.879, 0.315], [-3.076, 8.879, 0.315], [1.538, 6.215, 0.315], [-1.538, 6.215, 0.315], [3.076, 3.552, 0.315], [0.0, 3.552, 0.315], [-1.538, 11.543, 2.203], [1.538, 0.888, 2.203], [0.0, 8.879, 2.203], [-3.076, 8.879, 2.203], [1.538, 6.215, 2.203], [-1.538, 6.215, 2.203], [3.076, 3.552, 2.203], [0.0, 3.552, 2.203], [-3.076, 12.431, 2.826], [0.0, 1.776, 2.826], [-1.538, 9.767, 2.826], [-4.614, 9.767, 2.826], [0.0, 7.103, 2.826], [-3.076, 7.103, 2.826], [1.538, 4.44, 2.826], [-1.538, 4.44, 2.826], [-3.077, 12.427, 4.733], [0.0, 1.772, 4.732], [-1.54, 9.768, 4.732], [-4.617, 9.767, 4.733], [-0.0, 7.107, 4.725], [-3.076, 7.105, 4.728], [1.54, 4.437, 4.728], [-1.534, 4.437, 4.725], [-1.539, 11.541, 5.362], [1.536, 0.887, 5.362], [0.0, 8.884, 5.352], [-3.081, 8.88, 5.356], [1.536, 6.217, 5.341], [-1.537, 6.212, 5.341], [3.075, 3.545, 5.357], [0.005, 3.548, 5.352], [-1.535, 6.197, 7.237], [1.526, 6.224, 7.237], [0.005, 8.889, 7.257], [0.013, 3.548, 7.257], [3.072, 3.536, 7.264], [-3.089, 8.88, 7.263], [-1.536, 11.54, 7.272], [1.538, 0.888, 7.273], [3.067, 5.33, 7.812], [-1.538, 7.979, 7.812], [-3.076, 5.331, 7.855], [0.005, 5.321, 7.855], [-6.149, 10.65, 7.878], [-3.076, 10.655, 7.878], [-4.619, 7.993, 7.895], [1.539, 2.654, 7.895], [3.053, 5.35, 9.696], [-1.527, 7.955, 9.696], [-3.076, 10.636, 9.804], [4.6, 2.668, 9.804], [0.008, 5.291, 9.794], [1.513, 8.011, 9.794], [-4.578, 7.994, 9.864], [1.561, 2.688, 9.865], [-1.527, 6.2, 10.346], [1.532, 6.227, 10.348], [-0.026, 8.864, 10.373], [-3.024, 8.867, 10.381], [3.094, 3.597, 10.38], [-0.023, 3.531, 10.373], [-4.624, 11.535, 10.426], [-1.547, 11.532, 10.427], [-1.49, 9.063, 12.256], [-0.589, 2.165, 12.258], [-1.221, 5.75, 12.31], [1.292, 6.723, 12.31], [-1.847, 12.102, 12.385], [-4.284, 10.995, 12.388], [-4.401, 8.776, 13.73], [2.326, 2.45, 13.73], [0.826, 4.716, 13.727], [-3.188, 6.341, 13.73], [-0.338, 7.051, 14.432], [-1.743, 4.168, 14.433], [-2.707, 10.75, 14.516], [0.267, 0.264, 14.516], [-0.352, 9.617, 15.422], [2.719, 4.305, 15.417], [0.464, 2.872, 15.421], [-2.599, 8.191, 15.417], [-2.734, 5.626, 16.291], [2.766, 1.731, 16.316], [-4.8, 9.52, 16.317], [0.43, 5.469, 16.291], [-0.051, 1.095, 17.147], [-0.795, 7.759, 17.142], [-1.363, 3.417, 17.145], [-2.15, 10.057, 17.149], [1.21, 6.892, 18.47], [-4.149, 10.948, 18.472], [1.6, 3.587, 18.47], [-3.781, 7.58, 18.471], [-1.819, 12.237, 18.472], [-1.114, 5.586, 18.472], [-0.034, 1.093, 19.802], [-0.802, 7.763, 19.806], [-1.366, 3.411, 19.809], [-2.144, 10.075, 19.803], [0.475, 5.483, 20.625], [-4.82, 9.513, 20.644], [2.754, 1.716, 20.644], [-2.703, 5.651, 20.626]]}, "structure_relaxed_in_r2scan": {"lattice_angstrom": [[4.614, 2.664, 0.0], [-6.152, 10.655, 0.0], [1.418, -4.518, 37.691]], "species": ["Zn", "Zn", "Zn", "Zn", "Zn", "Zn", "Zn", "Zn", "Zn", "Zn", "Zn", "Zn", "Y", "Y", "Zn", "Zn", "Zn", "Zn", "Zn", "Zn", "Si", "Si", "Si", "Si", "Si", "Si", "Si", "Si", "C", "C", "C", "C", "C", "C", "C", "C", "Si", "Si", "Si", "Si", "Si", "Si", "Si", "Si", "C", "C", "C", "C", "C", "C", "C", "C", "Si", "Si", "Si", "Si", "Si", "Si", "Si", "Si", "C", "C", "C", "C", "C", "C", "C", "C", "Si", "Si", "Si", "Si", "Si", "Si", "Si", "Si", "C", "C", "C", "C", "C", "C", "C", "C", "Si", "Si", "Si", "Si", "Si", "Si", "Si", "Si", "C", "C", "C", "C", "C", "C", "C", "C", "Si", "Si", "Si", "Si", "Si", "Si", "Si", "Si", "C", "C", "C", "C", "C", "C", "C", "C", "Si", "Si", "Si", "Si", "Si", "Si", "Si", "Si", "C", "C", "C", "C", "C", "C", "C", "C", "Si", "Si", "Si", "Si", "Si", "Si", "Si", "Si", "C", "C", "C", "C", "C", "C", "C", "C", "Si", "Si", "Si", "Si", "Si", "Si", "Si", "Si", "C", "C", "C", "C", "C", "C", "C", "C", "Y", "Y", "Zn", "Zn", "Zn", "Zn", "Zn", "Zn", "Zn", "Zn", "Zn", "Zn", "Zn", "Zn", "Zn", "Zn", "Zn", "Zn", "Zn", "Zn", "Zn", "Zn", "Zn", "Zn", "Zn", "Zn", "Zn", "Zn", "Y", "Y", "Zn", "Zn", "Zn", "Zn", "Zn", "Zn", "Zn", "Zn", "Zn", "Zn"], "cartesian_positions_angstrom": [[-3.285, 6.075, -16.135], [2.077, 2.116, -16.135], [-0.973, 7.39, -16.112], [-0.242, 0.797, -16.112], [-1.11, 4.802, -15.175], [2.065, 4.637, -15.174], [-1.828, 11.561, -15.113], [-3.208, 8.626, -15.112], [-4.518, 10.794, -14.554], [-0.604, 9.344, -14.553], [0.888, 6.891, -14.372], [0.256, 2.659, -14.372], [-2.017, 6.649, -13.019], [3.209, 2.926, -13.019], [-1.749, 3.308, -12.928], [0.449, 4.829, -12.929], [-2.609, 10.234, -12.892], [-4.749, 8.614, -12.891], [1.332, 0.872, -12.238], [-0.12, 8.714, -12.237], [3.055, 5.348, -10.504], [0.006, 5.302, -10.503], [1.537, 2.61, -10.409], [1.49, 8.02, -10.409], [-4.595, 8.026, -10.374], [-3.038, 10.656, -10.375], [-1.517, 8.025, -10.344], [-6.113, 10.658, -10.344], [3.068, 3.561, -9.83], [-1.535, 6.207, -9.83], [-0.004, 3.53, -9.827], [1.516, 6.226, -9.827], [-1.522, 11.555, -9.733], [-3.059, 8.889, -9.733], [-0.0, 8.918, -9.672], [-4.582, 11.526, -9.672], [-0.007, 3.543, -7.918], [1.526, 6.216, -7.918], [-1.539, 6.209, -7.896], [3.068, 3.554, -7.896], [-1.53, 11.547, -7.842], [-3.07, 8.883, -7.842], [-0.003, 8.895, -7.816], [-4.603, 11.536, -7.817], [1.528, 4.44, -7.288], [-1.544, 4.432, -7.288], [-0.009, 1.776, -7.265], [-0.004, 7.098, -7.264], [-3.062, 7.103, -7.24], [3.083, 1.788, -7.24], [-1.543, 9.778, -7.218], [-4.606, 9.761, -7.218], [-3.072, 12.44, -5.344], [-0.006, 1.779, -5.358], [-1.541, 9.77, -5.333], [-4.612, 9.764, -5.333], [-0.001, 7.097, -5.358], [-3.068, 7.102, -5.344], [1.535, 4.44, -5.372], [-1.539, 4.437, -5.372], [-1.539, 11.545, -4.716], [1.537, 0.891, -4.728], [0.002, 8.876, -4.728], [-3.075, 8.877, -4.716], [1.539, 6.214, -4.738], [-1.535, 6.209, -4.73], [3.072, 3.558, -4.73], [-0.001, 3.554, -4.738], [-1.538, 11.543, -2.832], [1.538, 0.888, -2.832], [0.0, 8.879, -2.832], [-3.076, 8.879, -2.832], [1.538, 6.215, -2.832], [-1.538, 6.215, -2.832], [3.076, 3.552, -2.832], [0.0, 3.552, -2.832], [0.0, 10.655, -2.209], [-3.076, 10.655, -2.209], [-3.076, 5.327, -2.209], [-1.538, 7.991, -2.209], [-1.538, 2.664, -2.209], [0.0, 5.327, -2.209], [0.0, 0.0, -2.209], [1.538, 2.664, -2.209], [0.0, 10.655, -0.315], [-3.076, 10.655, -0.315], [-3.076, 5.327, -0.315], [-1.538, 7.991, -0.315], [-1.538, 2.664, -0.315], [0.0, 5.327, -0.315], [0.0, 0.0, -0.315], [1.538, 2.664, -0.315], [-1.538, 11.543, 0.315], [1.538, 0.888, 0.315], [0.0, 8.879, 0.315], [-3.076, 8.879, 0.315], [1.538, 6.215, 0.315], [-1.538, 6.215, 0.315], [3.076, 3.552, 0.315], [0.0, 3.552, 0.315], [-1.538, 11.543, 2.203], [1.538, 0.888, 2.203], [0.0, 8.879, 2.203], [-3.076, 8.879, 2.203], [1.538, 6.215, 2.203], [-1.538, 6.215, 2.203], [3.076, 3.552, 2.203], [0.0, 3.552, 2.203], [-3.076, 12.431, 2.826], [0.0, 1.776, 2.826], [-1.538, 9.767, 2.826], [-4.614, 9.767, 2.826], [0.0, 7.103, 2.826], [-3.076, 7.103, 2.826], [1.538, 4.44, 2.826], [-1.538, 4.44, 2.826], [-3.078, 12.426, 4.73], [0.002, 1.771, 4.728], [-1.542, 9.77, 4.728], [-4.618, 9.766, 4.729], [0.001, 7.106, 4.722], [-3.076, 7.105, 4.723], [1.541, 4.435, 4.723], [-1.536, 4.437, 4.722], [-1.54, 11.542, 5.361], [1.536, 0.885, 5.361], [-0.001, 8.885, 5.349], [-3.081, 8.879, 5.356], [1.538, 6.214, 5.338], [-1.536, 6.214, 5.339], [3.076, 3.545, 5.356], [0.005, 3.548, 5.348], [-1.531, 6.201, 7.226], [1.531, 6.226, 7.226], [0.009, 8.89, 7.243], [0.014, 3.551, 7.242], [3.077, 3.536, 7.252], [-3.087, 8.884, 7.252], [-1.536, 11.54, 7.261], [1.538, 0.89, 7.261], [3.074, 5.327, 7.814], [-1.536, 7.987, 7.814], [-3.072, 5.335, 7.85], [0.01, 5.325, 7.849], [-6.146, 10.649, 7.874], [-3.078, 10.658, 7.875], [-4.615, 7.994, 7.891], [1.539, 2.661, 7.892], [3.045, 5.354, 9.687], [-1.528, 7.947, 9.687], [-3.083, 10.641, 9.784], [4.598, 2.66, 9.783], [0.009, 5.309, 9.764], [1.53, 8.004, 9.764], [-4.583, 7.989, 9.839], [1.554, 2.686, 9.84], [-1.527, 6.205, 10.341], [1.536, 6.225, 10.341], [-0.009, 8.852, 10.367], [-3.041, 8.87, 10.376], [3.086, 3.583, 10.376], [-0.024, 3.552, 10.367], [-4.635, 11.539, 10.417], [-1.547, 11.522, 10.417], [-1.489, 9.065, 12.202], [-0.582, 2.163, 12.202], [-1.198, 5.672, 12.267], [1.241, 6.774, 12.268], [-1.863, 12.134, 12.341], [-4.261, 10.959, 12.341], [-4.442, 8.83, 13.779], [2.354, 2.388, 13.778], [0.797, 4.748, 13.731], [-3.174, 6.299, 13.732], [-0.366, 7.046, 14.403], [-1.766, 4.145, 14.404], [-2.648, 10.766, 14.496], [0.312, 0.307, 14.496], [-0.352, 9.613, 15.414], [2.704, 4.298, 15.405], [0.463, 2.872, 15.413], [-2.612, 8.178, 15.404], [-2.742, 5.614, 16.294], [2.786, 1.726, 16.331], [-4.797, 9.535, 16.331], [0.417, 5.465, 16.294], [-0.053, 1.096, 17.149], [-0.804, 7.743, 17.128], [-1.382, 3.416, 17.129], [-2.149, 10.054, 17.149], [1.198, 6.908, 18.493], [-4.142, 10.953, 18.49], [1.587, 3.584, 18.471], [-3.788, 7.566, 18.471], [-1.81, 12.24, 18.49], [-1.104, 5.568, 18.494], [-0.034, 1.099, 19.826], [-0.825, 7.746, 19.844], [-1.39, 3.396, 19.844], [-2.137, 10.069, 19.826], [0.5, 5.493, 20.673], [-4.831, 9.517, 20.668], [2.754, 1.704, 20.668], [-2.679, 5.67, 20.673]]}}, {"contact_face": "(310)", "contact_strains_percent": [3.7, 0.1], "area_angstrom2": 73.7, "formula": "C81Si81Y6Zn54", "electron_barrier_eV": 2.11, "hole_barrier_eV": 1.02, "interface_energy_J_per_m2": 1.86, "rough_electron_barrier_at_the_opposite_face_eV": 1.44, "k_mesh": [6, 2, 1], "largest_force_eV_per_angstrom": 0.088, "relaxation_settled": true, "thickest_mixed_layer_angstrom": 0.0, "contact_atoms": 60, "contact_atoms_over_3.6_angstrom_from_the_semiconductors": 41, "structure_from_the_learned_potential": {"lattice_angstrom": [[4.614, 2.664, 0.0], [-9.227, 10.655, 0.0], [2.034, -5.138, 36.093]], "species": ["Zn", "Zn", "Zn", "Zn", "Zn", "Zn", "Zn", "Zn", "Zn", "Y", "Zn", "Zn", "Zn", "Zn", "Zn", "Si", "Si", "Si", "Si", "Si", "Si", "Si", "Si", "Si", "C", "C", "C", "C", "C", "C", "C", "C", "C", "Si", "Si", "Si", "Si", "Si", "Si", "Si", "Si", "Si", "C", "C", "C", "C", "C", "C", "C", "C", "C", "Si", "Si", "Si", "Si", "Si", "Si", "Si", "Si", "Si", "C", "C", "C", "C", "C", "C", "C", "C", "C", "Si", "Si", "Si", "Si", "Si", "Si", "Si", "Si", "Si", "C", "C", "C", "C", "C", "C", "C", "C", "C", "Si", "Si", "Si", "Si", "Si", "Si", "Si", "Si", "Si", "C", "C", "C", "C", "C", "C", "C", "C", "C", "Si", "Si", "Si", "Si", "Si", "Si", "Si", "Si", "Si", "C", "C", "C", "C", "C", "C", "C", "C", "C", "Si", "Si", "Si", "Si", "Si", "Si", "Si", "Si", "Si", "C", "C", "C", "C", "C", "C", "C", "C", "C", "Si", "Si", "Si", "Si", "Si", "Si", "Si", "Si", "Si", "C", "C", "C", "C", "C", "C", "C", "C", "C", "Si", "Si", "Si", "Si", "Si", "Si", "Si", "Si", "Si", "C", "C", "C", "C", "C", "C", "C", "C", "C", "Zn", "Y", "Zn", "Zn", "Y", "Zn", "Zn", "Zn", "Zn", "Zn", "Zn", "Zn", "Zn", "Zn", "Zn", "Zn", "Y", "Zn", "Zn", "Zn", "Zn", "Zn", "Zn", "Zn", "Zn", "Zn", "Zn", "Zn", "Zn", "Zn", "Y", "Zn", "Zn", "Zn", "Zn", "Zn", "Zn", "Zn", "Zn", "Zn", "Zn", "Zn", "Zn", "Y", "Zn"], "cartesian_positions_angstrom": [[-3.152, 8.638, -14.871], [0.259, 2.403, -14.733], [-4.847, 6.309, -14.529], [-6.659, 11.946, -14.382], [-8.866, 10.481, -14.246], [-4.452, 10.663, -14.088], [0.145, 6.039, -13.161], [-2.928, 5.371, -12.934], [-1.743, 7.709, -12.859], [2.476, 3.932, -12.818], [-4.564, 8.258, -12.81], [-2.421, 10.155, -12.775], [-6.577, 10.044, -12.72], [-0.699, 3.753, -12.565], [0.912, 1.424, -12.405], [-3.068, 5.343, -10.455], [-1.544, 7.994, -10.426], [0.014, 0.04, -10.422], [0.021, 5.318, -10.412], [-3.034, 10.632, -10.414], [-4.607, 8.011, -10.402], [-6.186, 10.622, -10.395], [-1.524, 2.742, -10.365], [1.5, 2.63, -10.324], [-4.613, 11.55, -9.854], [3.061, 3.576, -9.822], [-1.517, 6.205, -9.794], [-4.609, 6.218, -9.804], [-3.082, 3.577, -9.778], [-3.067, 8.871, -9.737], [-6.144, 8.87, -9.719], [0.01, 3.568, -9.692], [-7.688, 11.528, -9.688], [-4.608, 11.546, -7.91], [-4.612, 6.216, -7.9], [-1.534, 6.215, -7.892], [-3.082, 3.563, -7.877], [3.072, 3.562, -7.883], [-3.07, 8.88, -7.869], [-6.147, 8.874, -7.858], [-7.691, 11.535, -7.832], [-0.0, 3.562, -7.828], [-6.144, 12.44, -7.268], [-3.074, 7.097, -7.265], [-0.004, 7.107, -7.261], [-4.611, 9.778, -7.26], [1.545, 4.45, -7.248], [-1.545, 4.446, -7.248], [-0.007, 1.776, -7.244], [-6.143, 7.098, -7.248], [-7.694, 9.758, -7.245], [-0.003, 1.777, -5.346], [-7.692, 9.761, -5.35], [-6.145, 12.434, -5.357], [-6.148, 7.101, -5.355], [-4.612, 9.772, -5.359], [-0.003, 7.107, -5.359], [-3.077, 7.102, -5.362], [1.542, 4.446, -5.348], [-1.543, 4.447, -5.35], [1.54, 0.889, -4.727], [-6.149, 8.879, -4.724], [-4.615, 11.544, -4.719], [-4.612, 6.215, -4.722], [-3.076, 8.879, -4.726], [-3.078, 3.555, -4.722], [-1.539, 6.22, -4.723], [3.075, 3.552, -4.72], [-0.001, 3.556, -4.724], [1.538, 0.888, -2.832], [-6.152, 8.879, -2.832], [-4.614, 11.543, -2.832], [-4.614, 6.215, -2.832], [-3.076, 8.879, -2.832], [-3.076, 3.552, -2.832], [-1.538, 6.215, -2.832], [3.076, 3.552, -2.832], [0.0, 3.552, -2.832], [-6.152, 10.655, -2.209], [-4.614, 7.991, -2.209], [-3.076, 10.655, -2.209], [-3.076, 5.327, -2.209], [-1.538, 7.991, -2.209], [-1.538, 2.664, -2.209], [0.0, 5.327, -2.209], [0.0, 0.0, -2.209], [1.538, 2.664, -2.209], [-6.152, 10.655, -0.315], [-4.614, 7.991, -0.315], [-3.076, 10.655, -0.315], [-3.076, 5.327, -0.315], [-1.538, 7.991, -0.315], [-1.538, 2.664, -0.315], [0.0, 5.327, -0.315], [0.0, 0.0, -0.315], [1.538, 2.664, -0.315], [1.538, 0.888, 0.315], [-6.152, 8.879, 0.315], [-4.614, 11.543, 0.315], [-4.614, 6.215, 0.315], [-3.076, 8.879, 0.315], [-3.076, 3.552, 0.315], [-1.538, 6.215, 0.315], [3.076, 3.552, 0.315], [0.0, 3.552, 0.315], [1.538, 0.888, 2.203], [-6.152, 8.879, 2.203], [-4.614, 11.543, 2.203], [-4.614, 6.215, 2.203], [-3.076, 8.879, 2.203], [-3.076, 3.552, 2.203], [-1.538, 6.215, 2.203], [3.076, 3.552, 2.203], [0.0, 3.552, 2.203], [0.0, 1.776, 2.826], [-7.69, 9.767, 2.826], [-6.152, 12.431, 2.826], [-6.152, 7.103, 2.826], [-4.614, 9.767, 2.826], [0.0, 7.103, 2.826], [-3.076, 7.103, 2.826], [1.538, 4.44, 2.826], [-1.538, 4.44, 2.826], [0.003, 1.778, 4.724], [-7.686, 9.766, 4.725], [-6.148, 12.429, 4.719], [-6.153, 7.101, 4.731], [-4.613, 9.761, 4.724], [-0.004, 7.104, 4.733], [-3.077, 7.1, 4.733], [1.536, 4.444, 4.721], [-1.54, 4.442, 4.73], [1.541, 0.892, 5.348], [-6.151, 8.877, 5.353], [-4.612, 11.538, 5.341], [-4.616, 6.212, 5.362], [-3.077, 8.874, 5.358], [-3.078, 3.551, 5.36], [-1.538, 6.211, 5.37], [3.073, 3.554, 5.338], [0.002, 3.556, 5.355], [3.073, 3.554, 7.222], [-4.613, 11.522, 7.231], [0.009, 3.56, 7.249], [-7.677, 11.543, 7.244], [-3.076, 3.558, 7.256], [-6.149, 8.874, 7.256], [-4.623, 6.213, 7.268], [-3.081, 8.87, 7.263], [-1.547, 6.215, 7.276], [4.606, 2.661, 7.804], [-1.525, 2.662, 7.843], [-3.075, 10.65, 7.853], [-6.15, 10.653, 7.859], [1.54, 2.675, 7.866], [-4.618, 7.983, 7.882], [-1.543, 7.984, 7.887], [-3.086, 5.318, 7.89], [0.008, 5.328, 7.898], [-4.616, 13.283, 9.673], [-1.51, 2.637, 9.728], [-3.069, 10.652, 9.771], [1.579, 2.631, 9.784], [-6.168, 10.658, 9.797], [-3.116, 5.317, 9.812], [-1.556, 8.001, 9.814], [0.002, 5.35, 9.814], [-4.627, 7.991, 9.816], [1.514, 0.871, 10.324], [-4.608, 11.554, 10.329], [-6.164, 8.892, 10.367], [-3.093, 8.888, 10.375], [-1.565, 6.192, 10.391], [3.094, 3.558, 10.41], [-3.022, 3.515, 10.42], [-4.64, 6.206, 10.419], [0.011, 3.534, 10.45], [-1.563, 4.156, 11.944], [0.174, 1.092, 12.22], [-4.309, 11.363, 12.307], [-2.071, 6.682, 12.332], [1.45, 4.344, 12.311], [-6.214, 9.1, 12.36], [-3.153, 8.932, 12.414], [-4.744, 6.378, 12.466], [-6.295, 12.054, 13.562], [-3.302, 4.563, 13.783], [-0.75, 5.638, 14.07], [-1.039, 3.137, 14.238], [-4.802, 9.934, 14.238], [-1.884, 10.134, 14.334], [-7.903, 10.027, 14.577], [1.11, 2.118, 15.07], [-3.364, 7.403, 15.076], [3.559, 3.39, 15.09], [1.326, 4.899, 15.341], [-0.244, 7.364, 15.703], [-5.954, 11.742, 16.244], [-2.084, 4.782, 16.138], [-5.987, 9.189, 16.383], [-3.648, 10.613, 16.398], [-0.776, 2.735, 16.927], [-1.436, 9.326, 16.832], [2.079, 3.164, 17.227], [0.748, 5.507, 17.702], [-1.577, 6.873, 17.763], [-3.91, 5.58, 17.832], [-8.518, 10.901, 17.891], [-3.896, 8.373, 17.956], [-5.252, 10.671, 18.491], [-1.738, 4.519, 18.838], [-7.065, 8.364, 18.748], [2.812, 4.602, 19.27], [0.505, 3.279, 19.266], [-1.282, 8.897, 19.48], [2.737, 2.035, 19.571], [-2.982, 6.701, 19.82], [-4.334, 9.059, 20.348], [-6.754, 10.319, 20.595], [-4.581, 11.808, 21.079], [0.245, 6.396, 20.525], [0.28, 1.149, 20.93]]}, "structure_relaxed_in_r2scan": {"lattice_angstrom": [[4.614, 2.664, 0.0], [-9.227, 10.655, 0.0], [2.068, -5.14, 36.108]], "species": ["Zn", "Zn", "Zn", "Zn", "Zn", "Zn", "Zn", "Zn", "Zn", "Y", "Zn", "Zn", "Zn", "Zn", "Zn", "Si", "Si", "Si", "Si", "Si", "Si", "Si", "Si", "Si", "C", "C", "C", "C", "C", "C", "C", "C", "C", "Si", "Si", "Si", "Si", "Si", "Si", "Si", "Si", "Si", "C", "C", "C", "C", "C", "C", "C", "C", "C", "Si", "Si", "Si", "Si", "Si", "Si", "Si", "Si", "Si", "C", "C", "C", "C", "C", "C", "C", "C", "C", "Si", "Si", "Si", "Si", "Si", "Si", "Si", "Si", "Si", "C", "C", "C", "C", "C", "C", "C", "C", "C", "Si", "Si", "Si", "Si", "Si", "Si", "Si", "Si", "Si", "C", "C", "C", "C", "C", "C", "C", "C", "C", "Si", "Si", "Si", "Si", "Si", "Si", "Si", "Si", "Si", "C", "C", "C", "C", "C", "C", "C", "C", "C", "Si", "Si", "Si", "Si", "Si", "Si", "Si", "Si", "Si", "C", "C", "C", "C", "C", "C", "C", "C", "C", "Si", "Si", "Si", "Si", "Si", "Si", "Si", "Si", "Si", "C", "C", "C", "C", "C", "C", "C", "C", "C", "Si", "Si", "Si", "Si", "Si", "Si", "Si", "Si", "Si", "C", "C", "C", "C", "C", "C", "C", "C", "C", "Zn", "Y", "Zn", "Zn", "Y", "Zn", "Zn", "Zn", "Zn", "Zn", "Zn", "Zn", "Zn", "Zn", "Zn", "Zn", "Y", "Zn", "Zn", "Zn", "Zn", "Zn", "Zn", "Zn", "Zn", "Zn", "Zn", "Zn", "Zn", "Zn", "Y", "Zn", "Zn", "Zn", "Zn", "Zn", "Zn", "Zn", "Zn", "Zn", "Zn", "Zn", "Zn", "Y", "Zn"], "cartesian_positions_angstrom": [[-3.132, 8.645, -14.86], [0.236, 2.395, -14.726], [-4.85, 6.316, -14.516], [-6.669, 11.925, -14.372], [-8.859, 10.476, -14.253], [-4.469, 10.63, -14.056], [0.153, 6.086, -13.241], [-2.972, 5.415, -12.889], [-1.751, 7.709, -12.823], [2.469, 3.917, -12.775], [-4.582, 8.276, -12.809], [-2.423, 10.168, -12.756], [-6.607, 10.032, -12.708], [-0.749, 3.795, -12.631], [0.889, 1.42, -12.402], [-3.067, 5.35, -10.452], [-1.542, 7.995, -10.42], [0.022, 0.036, -10.422], [0.03, 5.317, -10.397], [-3.025, 10.63, -10.426], [-4.608, 8.012, -10.407], [-6.184, 10.606, -10.408], [-1.516, 2.746, -10.375], [1.506, 2.606, -10.32], [-4.612, 11.545, -9.877], [3.062, 3.576, -9.84], [-1.512, 6.204, -9.788], [-4.61, 6.22, -9.802], [-3.074, 3.578, -9.777], [-3.067, 8.87, -9.742], [-6.141, 8.863, -9.71], [0.02, 3.56, -9.704], [-7.681, 11.518, -9.678], [-4.606, 11.543, -7.916], [-4.612, 6.217, -7.896], [-1.53, 6.216, -7.884], [-3.08, 3.566, -7.871], [3.07, 3.562, -7.881], [-3.069, 8.879, -7.87], [-6.144, 8.869, -7.855], [-7.686, 11.529, -7.824], [0.0, 3.56, -7.829], [-6.14, 12.439, -7.267], [-3.072, 7.097, -7.261], [0.001, 7.107, -7.255], [-4.61, 9.777, -7.256], [1.544, 4.45, -7.25], [-1.541, 4.445, -7.246], [-0.006, 1.775, -7.246], [-6.143, 7.095, -7.241], [-7.692, 9.754, -7.241], [-0.003, 1.774, -5.345], [-7.692, 9.758, -5.348], [-6.142, 12.433, -5.354], [-6.147, 7.099, -5.352], [-4.61, 9.773, -5.356], [-0.001, 7.107, -5.354], [-3.076, 7.102, -5.358], [1.542, 4.444, -5.347], [-1.541, 4.446, -5.347], [1.541, 0.889, -4.732], [-6.148, 8.879, -4.727], [-4.614, 11.543, -4.72], [-4.611, 6.214, -4.723], [-3.075, 8.878, -4.727], [-3.076, 3.553, -4.725], [-1.538, 6.219, -4.725], [3.075, 3.552, -4.723], [0.0, 3.554, -4.728], [1.538, 0.888, -2.832], [-6.152, 8.879, -2.832], [-4.614, 11.543, -2.832], [-4.614, 6.215, -2.832], [-3.076, 8.879, -2.832], [-3.076, 3.552, -2.832], [-1.538, 6.215, -2.832], [3.076, 3.552, -2.832], [0.0, 3.552, -2.832], [-6.152, 10.655, -2.209], [-4.614, 7.991, -2.209], [-3.076, 10.655, -2.209], [-3.076, 5.327, -2.209], [-1.538, 7.991, -2.209], [-1.538, 2.664, -2.209], [0.0, 5.327, -2.209], [0.0, 0.0, -2.209], [1.538, 2.664, -2.209], [-6.152, 10.655, -0.315], [-4.614, 7.991, -0.315], [-3.076, 10.655, -0.315], [-3.076, 5.327, -0.315], [-1.538, 7.991, -0.315], [-1.538, 2.664, -0.315], [0.0, 5.327, -0.315], [0.0, 0.0, -0.315], [1.538, 2.664, -0.315], [1.538, 0.888, 0.315], [-6.152, 8.879, 0.315], [-4.614, 11.543, 0.315], [-4.614, 6.215, 0.315], [-3.076, 8.879, 0.315], [-3.076, 3.552, 0.315], [-1.538, 6.215, 0.315], [3.076, 3.552, 0.315], [0.0, 3.552, 0.315], [1.538, 0.888, 2.203], [-6.152, 8.879, 2.203], [-4.614, 11.543, 2.203], [-4.614, 6.215, 2.203], [-3.076, 8.879, 2.203], [-3.076, 3.552, 2.203], [-1.538, 6.215, 2.203], [3.076, 3.552, 2.203], [0.0, 3.552, 2.203], [0.0, 1.776, 2.826], [-7.69, 9.767, 2.826], [-6.152, 12.431, 2.826], [-6.152, 7.103, 2.826], [-4.614, 9.767, 2.826], [0.0, 7.103, 2.826], [-3.076, 7.103, 2.826], [1.538, 4.44, 2.826], [-1.538, 4.44, 2.826], [0.003, 1.779, 4.72], [-7.685, 9.765, 4.722], [-6.149, 12.43, 4.715], [-6.154, 7.103, 4.727], [-4.611, 9.763, 4.722], [-0.006, 7.108, 4.729], [-3.08, 7.104, 4.731], [1.535, 4.445, 4.717], [-1.542, 4.445, 4.727], [1.54, 0.893, 5.345], [-6.148, 8.88, 5.35], [-4.612, 11.542, 5.339], [-4.618, 6.216, 5.361], [-3.076, 8.876, 5.359], [-3.08, 3.553, 5.356], [-1.54, 6.214, 5.369], [3.073, 3.556, 5.335], [-0.0, 3.559, 5.352], [3.073, 3.56, 7.21], [-4.612, 11.529, 7.224], [0.008, 3.565, 7.238], [-7.676, 11.546, 7.232], [-3.08, 3.564, 7.246], [-6.149, 8.879, 7.247], [-4.627, 6.22, 7.261], [-3.084, 8.878, 7.259], [-1.552, 6.224, 7.27], [4.605, 2.673, 7.802], [-1.528, 2.668, 7.836], [-3.075, 10.66, 7.853], [-6.148, 10.66, 7.855], [1.54, 2.683, 7.857], [-4.62, 7.99, 7.883], [-1.545, 7.991, 7.888], [-3.09, 5.322, 7.886], [0.006, 5.333, 7.893], [-4.612, 13.285, 9.661], [-1.514, 2.64, 9.708], [-3.069, 10.664, 9.764], [1.578, 2.632, 9.757], [-6.158, 10.66, 9.776], [-3.121, 5.332, 9.794], [-1.564, 8.013, 9.809], [-0.01, 5.365, 9.796], [-4.63, 8.001, 9.811], [1.525, 0.883, 10.317], [-4.61, 11.569, 10.323], [-6.165, 8.902, 10.37], [-3.099, 8.902, 10.378], [-1.572, 6.2, 10.395], [3.087, 3.562, 10.418], [-3.022, 3.522, 10.421], [-4.643, 6.212, 10.421], [-0.003, 3.54, 10.447], [-1.582, 4.205, 11.893], [0.185, 1.046, 12.179], [-4.328, 11.313, 12.284], [-2.126, 6.711, 12.327], [1.449, 4.358, 12.209], [-6.278, 9.154, 12.361], [-3.135, 8.96, 12.406], [-4.799, 6.404, 12.462], [-6.282, 12.002, 13.569], [-3.276, 4.587, 13.788], [-0.779, 5.623, 14.058], [-1.03, 3.129, 14.233], [-4.795, 9.912, 14.243], [-1.852, 10.15, 14.339], [-7.956, 9.964, 14.565], [1.12, 2.062, 15.057], [-3.358, 7.421, 15.088], [3.546, 3.384, 15.065], [1.307, 4.853, 15.305], [-0.218, 7.338, 15.703], [-5.924, 11.744, 16.257], [-2.063, 4.777, 16.137], [-5.978, 9.196, 16.407], [-3.634, 10.596, 16.43], [-0.744, 2.728, 16.917], [-1.43, 9.331, 16.851], [2.077, 3.142, 17.212], [0.794, 5.503, 17.701], [-1.563, 6.866, 17.778], [-3.892, 5.572, 17.839], [-8.503, 10.881, 17.894], [-3.875, 8.368, 17.961], [-5.236, 10.66, 18.522], [-1.714, 4.491, 18.814], [-7.038, 8.365, 18.79], [2.833, 4.588, 19.262], [0.526, 3.265, 19.275], [-1.267, 8.878, 19.49], [2.737, 2.019, 19.593], [-2.97, 6.691, 19.844], [-4.336, 9.031, 20.376], [-6.796, 10.293, 20.593], [-4.632, 11.748, 21.098], [0.262, 6.377, 20.528], [0.244, 1.126, 20.957]]}}, {"contact_face": "(100)", "contact_strains_percent": [5.5, 3.7], "area_angstrom2": 49.2, "formula": "C54Si54Y3Zn43", "electron_barrier_eV": 2.89, "hole_barrier_eV": 0.24, "interface_energy_J_per_m2": 1.94, "rough_electron_barrier_at_the_opposite_face_eV": 1.46, "k_mesh": [6, 4, 1], "largest_force_eV_per_angstrom": 0.072, "relaxation_settled": true, "thickest_mixed_layer_angstrom": 0.0, "contact_atoms": 46, "contact_atoms_over_3.6_angstrom_from_the_semiconductors": 33, "structure_from_the_learned_potential": {"lattice_angstrom": [[4.614, 2.664, 0.0], [-4.614, 7.991, 0.0], [-0.308, 1.576, 38.145]], "species": ["Y", "Zn", "Zn", "Zn", "Zn", "Zn", "Zn", "Zn", "Zn", "Zn", "Zn", "Zn", "Si", "Si", "Si", "Si", "Si", "Si", "C", "C", "C", "C", "C", "C", "Si", "Si", "Si", "Si", "Si", "Si", "C", "C", "C", "C", "C", "C", "Si", "Si", "Si", "Si", "Si", "Si", "C", "C", "C", "C", "C", "C", "Si", "Si", "Si", "Si", "Si", "Si", "C", "C", "C", "C", "C", "C", "Si", "Si", "Si", "Si", "Si", "Si", "C", "C", "C", "C", "C", "C", "Si", "Si", "Si", "Si", "Si", "Si", "C", "C", "C", "C", "C", "C", "Si", "Si", "Si", "Si", "Si", "Si", "C", "C", "C", "C", "C", "C", "Si", "Si", "Si", "Si", "Si", "Si", "C", "C", "C", "C", "C", "C", "Si", "Si", "Si", "Si", "Si", "Si", "C", "C", "C", "C", "C", "C", "Zn", "Zn", "Zn", "Zn", "Zn", "Zn", "Zn", "Zn", "Zn", "Zn", "Zn", "Zn", "Y", "Zn", "Zn", "Zn", "Zn", "Zn", "Zn", "Zn", "Zn", "Zn", "Zn", "Zn", "Zn", "Y", "Zn", "Zn", "Zn", "Zn", "Zn", "Zn", "Zn", "Zn"], "cartesian_positions_angstrom": [[3.116, 3.583, -15.096], [0.048, 8.701, -14.917], [1.408, 6.357, -14.916], [-2.924, 8.593, -14.885], [-0.175, 3.833, -14.882], [0.925, 2.311, -13.006], [-4.136, 7.634, -12.876], [-1.612, 3.27, -12.865], [1.302, 7.864, -12.855], [0.317, 5.212, -12.839], [-1.488, 8.331, -12.838], [3.001, 3.513, -12.225], [-3.074, 5.33, -10.424], [0.015, 5.341, -10.423], [-1.521, 8.002, -10.424], [-1.551, 2.713, -10.381], [-4.58, 7.958, -10.383], [1.493, 2.64, -10.381], [3.074, 3.554, -9.788], [-1.534, 6.22, -9.801], [-0.002, 3.564, -9.756], [-3.069, 8.873, -9.756], [0.008, 8.87, -9.744], [1.532, 6.229, -9.742], [-1.538, 6.219, -7.893], [-0.002, 3.557, -7.866], [-3.074, 8.88, -7.866], [3.074, 3.554, -7.875], [0.003, 8.878, -7.866], [1.536, 6.223, -7.865], [-0.004, 1.777, -7.258], [-1.538, 9.773, -7.256], [1.54, 4.441, -7.256], [-3.072, 7.104, -7.254], [-1.538, 4.447, -7.254], [-0.006, 7.103, -7.251], [-1.538, 9.77, -5.354], [-0.001, 1.778, -5.354], [-0.003, 7.104, -5.354], [-3.073, 7.103, -5.355], [1.54, 4.441, -5.354], [-1.539, 4.444, -5.354], [-0.0, 8.881, -4.725], [1.537, 0.889, -4.726], [1.537, 6.216, -4.725], [-1.538, 6.216, -4.721], [3.076, 3.553, -4.724], [-0.0, 3.554, -4.726], [0.0, 8.879, -2.832], [1.538, 0.888, -2.832], [1.538, 6.215, -2.832], [-1.538, 6.215, -2.832], [3.076, 3.552, -2.832], [0.0, 3.552, -2.832], [-3.076, 5.327, -2.209], [-1.538, 7.991, -2.209], [-1.538, 2.664, -2.209], [0.0, 5.327, -2.209], [0.0, 0.0, -2.209], [1.538, 2.664, -2.209], [-3.076, 5.327, -0.315], [-1.538, 7.991, -0.315], [-1.538, 2.664, -0.315], [0.0, 5.327, -0.315], [0.0, 0.0, -0.315], [1.538, 2.664, -0.315], [0.0, 8.879, 0.315], [1.538, 0.888, 0.315], [1.538, 6.215, 0.315], [-1.538, 6.215, 0.315], [3.076, 3.552, 0.315], [0.0, 3.552, 0.315], [0.0, 8.879, 2.203], [1.538, 0.888, 2.203], [1.538, 6.215, 2.203], [-1.538, 6.215, 2.203], [3.076, 3.552, 2.203], [0.0, 3.552, 2.203], [-1.538, 9.767, 2.826], [0.0, 1.776, 2.826], [0.0, 7.103, 2.826], [-3.076, 7.103, 2.826], [1.538, 4.44, 2.826], [-1.538, 4.44, 2.826], [-1.538, 9.766, 4.73], [-0.001, 1.774, 4.73], [0.0, 7.103, 4.73], [-3.076, 7.103, 4.73], [1.537, 4.439, 4.73], [-1.539, 4.439, 4.73], [0.0, 8.878, 5.352], [1.538, 0.887, 5.355], [1.536, 6.214, 5.352], [-1.538, 6.215, 5.354], [3.074, 3.55, 5.352], [-0.001, 3.55, 5.351], [1.535, 6.212, 7.256], [3.074, 3.548, 7.257], [0.002, 8.878, 7.257], [-0.003, 3.547, 7.257], [-1.537, 6.212, 7.261], [1.539, 0.888, 7.262], [-1.534, 7.99, 7.866], [3.071, 5.323, 7.861], [-3.076, 5.323, 7.864], [4.613, 2.662, 7.865], [0.0, 5.321, 7.865], [1.535, 2.664, 7.865], [-1.525, 7.995, 9.788], [3.064, 5.317, 9.777], [-3.075, 5.319, 9.788], [4.61, 2.663, 9.788], [0.003, 5.316, 9.79], [1.533, 2.666, 9.79], [-3.073, 8.878, 10.34], [-1.534, 6.213, 10.339], [0.016, 8.884, 10.371], [-0.011, 3.541, 10.37], [3.072, 3.54, 10.367], [1.53, 6.212, 10.367], [-3.01, 8.939, 12.297], [-1.452, 6.233, 12.297], [-0.38, 3.324, 12.323], [0.206, 8.992, 12.355], [2.959, 3.592, 12.378], [1.522, 6.09, 12.38], [-0.122, 7.303, 14.227], [1.052, 2.688, 14.362], [-1.413, 9.553, 14.232], [-0.213, 4.882, 14.368], [-3.899, 8.153, 14.461], [-2.572, 5.834, 14.463], [2.754, 5.131, 14.886], [-1.854, 7.792, 16.096], [0.477, 3.814, 16.699], [0.437, 1.207, 16.83], [-1.799, 5.084, 16.831], [2.776, 2.458, 16.709], [0.455, 6.483, 16.707], [0.499, 9.154, 16.954], [2.68, 5.082, 17.762], [-0.166, 5.019, 18.965], [1.22, 2.661, 18.964], [1.406, 7.478, 18.952], [4.119, 2.781, 18.952], [-1.825, 7.811, 19.016], [2.75, 5.125, 20.17], [0.501, 9.152, 20.87], [0.453, 6.48, 21.118], [2.779, 2.462, 21.12], [-1.839, 5.138, 21.101], [0.471, 1.144, 21.096], [0.462, 3.803, 21.304], [-1.81, 7.817, 22.113]]}, "structure_relaxed_in_r2scan": {"lattice_angstrom": [[4.614, 2.664, 0.0], [-4.614, 7.991, 0.0], [-0.301, 1.583, 38.201]], "species": ["Y", "Zn", "Zn", "Zn", "Zn", "Zn", "Zn", "Zn", "Zn", "Zn", "Zn", "Zn", "Si", "Si", "Si", "Si", "Si", "Si", "C", "C", "C", "C", "C", "C", "Si", "Si", "Si", "Si", "Si", "Si", "C", "C", "C", "C", "C", "C", "Si", "Si", "Si", "Si", "Si", "Si", "C", "C", "C", "C", "C", "C", "Si", "Si", "Si", "Si", "Si", "Si", "C", "C", "C", "C", "C", "C", "Si", "Si", "Si", "Si", "Si", "Si", "C", "C", "C", "C", "C", "C", "Si", "Si", "Si", "Si", "Si", "Si", "C", "C", "C", "C", "C", "C", "Si", "Si", "Si", "Si", "Si", "Si", "C", "C", "C", "C", "C", "C", "Si", "Si", "Si", "Si", "Si", "Si", "C", "C", "C", "C", "C", "C", "Si", "Si", "Si", "Si", "Si", "Si", "C", "C", "C", "C", "C", "C", "Zn", "Zn", "Zn", "Zn", "Zn", "Zn", "Zn", "Zn", "Zn", "Zn", "Zn", "Zn", "Y", "Zn", "Zn", "Zn", "Zn", "Zn", "Zn", "Zn", "Zn", "Zn", "Zn", "Zn", "Zn", "Y", "Zn", "Zn", "Zn", "Zn", "Zn", "Zn", "Zn", "Zn"], "cartesian_positions_angstrom": [[3.112, 3.577, -15.129], [0.055, 8.723, -14.909], [1.426, 6.346, -14.909], [-2.904, 8.568, -14.89], [-0.187, 3.862, -14.89], [0.91, 2.303, -13.028], [-4.113, 7.649, -12.849], [-1.586, 3.274, -12.849], [1.237, 7.821, -12.823], [0.368, 5.161, -12.822], [-1.501, 8.396, -12.822], [3.0, 3.511, -12.236], [-3.082, 5.324, -10.414], [0.018, 5.338, -10.43], [-1.52, 8.005, -10.431], [-1.553, 2.732, -10.382], [-4.564, 7.945, -10.383], [1.477, 2.629, -10.396], [3.074, 3.552, -9.828], [-1.535, 6.219, -9.816], [-0.002, 3.566, -9.753], [-3.066, 8.871, -9.754], [0.004, 8.866, -9.735], [1.527, 6.226, -9.734], [-1.538, 6.216, -7.894], [-0.002, 3.558, -7.864], [-3.071, 8.875, -7.865], [3.074, 3.551, -7.879], [0.001, 8.873, -7.858], [1.532, 6.221, -7.858], [-0.003, 1.774, -7.264], [-1.538, 9.773, -7.256], [1.542, 4.438, -7.257], [-3.072, 7.1, -7.254], [-1.539, 4.445, -7.253], [-0.008, 7.1, -7.247], [-1.537, 9.769, -5.352], [-0.001, 1.775, -5.355], [-0.004, 7.101, -5.35], [-3.073, 7.102, -5.352], [1.54, 4.439, -5.352], [-1.538, 4.443, -5.352], [0.0, 8.879, -4.73], [1.538, 0.888, -4.732], [1.538, 6.215, -4.729], [-1.539, 6.215, -4.725], [3.076, 3.553, -4.728], [0.001, 3.551, -4.731], [0.0, 8.879, -2.832], [1.538, 0.888, -2.832], [1.538, 6.215, -2.832], [-1.538, 6.215, -2.832], [3.076, 3.552, -2.832], [0.0, 3.552, -2.832], [-3.076, 5.327, -2.209], [-1.538, 7.991, -2.209], [-1.538, 2.664, -2.209], [0.0, 5.327, -2.209], [0.0, 0.0, -2.209], [1.538, 2.664, -2.209], [-3.076, 5.327, -0.315], [-1.538, 7.991, -0.315], [-1.538, 2.664, -0.315], [0.0, 5.327, -0.315], [0.0, 0.0, -0.315], [1.538, 2.664, -0.315], [0.0, 8.879, 0.315], [1.538, 0.888, 0.315], [1.538, 6.215, 0.315], [-1.538, 6.215, 0.315], [3.076, 3.552, 0.315], [0.0, 3.552, 0.315], [0.0, 8.879, 2.203], [1.538, 0.888, 2.203], [1.538, 6.215, 2.203], [-1.538, 6.215, 2.203], [3.076, 3.552, 2.203], [0.0, 3.552, 2.203], [-1.538, 9.767, 2.826], [0.0, 1.776, 2.826], [0.0, 7.103, 2.826], [-3.076, 7.103, 2.826], [1.538, 4.44, 2.826], [-1.538, 4.44, 2.826], [-1.539, 9.764, 4.726], [-0.001, 1.773, 4.726], [-0.003, 7.102, 4.726], [-3.078, 7.102, 4.727], [1.536, 4.438, 4.725], [-1.54, 4.438, 4.726], [-0.001, 8.876, 5.352], [1.538, 0.886, 5.352], [1.535, 6.214, 5.348], [-1.54, 6.214, 5.352], [3.074, 3.549, 5.348], [-0.002, 3.549, 5.349], [1.532, 6.211, 7.242], [3.072, 3.546, 7.242], [-0.002, 8.877, 7.249], [-0.004, 3.547, 7.244], [-1.54, 6.211, 7.25], [1.535, 0.886, 7.25], [-1.538, 7.99, 7.865], [3.068, 5.321, 7.852], [-3.079, 5.321, 7.861], [4.609, 2.662, 7.862], [-0.002, 5.321, 7.86], [1.533, 2.663, 7.86], [-1.529, 7.994, 9.782], [3.06, 5.315, 9.756], [-3.084, 5.318, 9.772], [4.604, 2.657, 9.773], [-0.001, 5.313, 9.769], [1.526, 2.666, 9.769], [-3.078, 8.874, 10.325], [-1.541, 6.212, 10.324], [0.01, 8.881, 10.373], [-0.018, 3.538, 10.356], [3.066, 3.54, 10.358], [1.526, 6.209, 10.359], [-3.062, 8.987, 12.27], [-1.434, 6.17, 12.27], [-0.418, 3.306, 12.278], [0.274, 9.03, 12.342], [2.917, 3.568, 12.359], [1.479, 6.068, 12.362], [-0.111, 7.317, 14.198], [1.079, 2.7, 14.3], [-1.397, 9.55, 14.2], [-0.19, 4.896, 14.305], [-3.92, 8.146, 14.428], [-2.586, 5.827, 14.429], [2.788, 5.149, 14.912], [-1.864, 7.789, 16.085], [0.489, 3.82, 16.704], [0.463, 1.2, 16.813], [-1.794, 5.108, 16.814], [2.793, 2.46, 16.72], [0.462, 6.497, 16.719], [0.508, 9.159, 17.068], [2.688, 5.09, 17.77], [-0.165, 5.037, 18.981], [1.221, 2.648, 18.981], [1.463, 7.407, 18.979], [4.085, 2.868, 18.979], [-1.818, 7.814, 19.035], [2.787, 5.145, 20.197], [0.509, 9.158, 20.906], [0.46, 6.483, 21.156], [2.783, 2.463, 21.156], [-1.84, 5.153, 21.156], [0.481, 1.136, 21.155], [0.467, 3.806, 21.338], [-1.754, 7.852, 22.164]]}}], "notes_on_the_results": {"notes": ["at hole barriers under 0.48 eV the Fermi level is inside r²SCAN's own valence band, whose holes may hold the barrier up", "the search could add or remove atoms at the chemical potentials given, as if from a reservoir, and the interface energy includes what that gained; had the two crystals been their only source, with pure elements left over, the same cells would give 2.10 J/m², or less if those elements reacted in turn"]}, "run_times": ["structure search with the learned potential PET-MAD, 3 runs (154 to 222 atoms): 943 to 1,149 s each on 16 vCPUs (AMD EPYC).", "r²SCAN relaxation in our DFT code, 3 runs (154 to 222 atoms): 214 to 405 s each on 16 vCPUs (AMD EPYC, Intel Xeon).", "r²SCAN single point in our DFT code (204 atoms): 599 s on 16 vCPUs (AMD EPYC).", "r²SCAN single point in our DFT code, 2 runs (154 to 222 atoms): 158 to 177 s each on 16 vCPUs (AMD EPYC)."]}